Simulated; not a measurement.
{"formula": "Sc2CoNi", "space_group": "Amm2", "property": "electric field gradients and quadrupole couplings", "method": {"name": "r²SCAN", "program": "our DFT code", "known_error": "In our tests on 74 crystals, none a known magnet or with a U, 83 quadrupole couplings lay typically 10% from the measured ones, but small ones can be far off, and in four salts with nearly degenerate d orbitals Fe's Mössbauer splittings were mostly 1.6 to 3 times too large."}, "notes": ["The gradients are for atoms at rest. Vzz is the tensor's principal value of largest size. A coupling is the size of eQVzz/h, for the isotope's tabulated quadrupole moment Q (Stone, IAEA, INDC(NDS)-0833, 2021). A site's number counts its element's sites in the structure's order.", "The gradient at Ni is less sure than the known error says. In our repeats of gradients over 0.3 × 10²¹ V/m² that passed our other checks, our DFT code's and VASP's sizes differed by over a quarter at 17 of 48 sites of Ni and 12 of 44 of Ir, against 4% of all others.", "The gradients are those of the magnetic state, whose order, uneven filling of the orbitals or slight distortion can give a site a gradient or an asymmetry that the structure's symmetry forbids. Where it makes a site's atoms differ, the largest is given. An NQR line leaves out the hyperfine field of that order, which would split it.", "The remaining notes are on the crystal's structure and ground state.", "r²SCAN puts the magnetic metals Cr, Fe and Co too low in energy beside many of their compounds, so one that has been made can seem unstable, most of all where that element is among its competing phases.", "r²SCAN can give a metal moments that are too large, or that the real one lacks, and can choose the wrong order."], "caution": "Some of these results are doubtful; see the notes after them.", "structure": {"cell": {"a": 3.828, "b": 3.49, "c": 9.924}, "sites": [["Sc", "2a", 0, 0, 0], ["Sc", "2b", 0.5, 0, 0.29], ["Co", "2a", 0, 0, 0.7146], ["Ni", "2b", 0.5, 0, 0.5717]], "relaxed_in": "r²SCAN", "starting_structure": "a calculated one from the Alexandria database"}, "values": {"sites": {"Sc1": {"Vzz_1e21_V_per_m2": 1.06, "asymmetry": 0.62, "Vzz_axis": "along a", "isotope": "45Sc", "quadrupole_coupling_size_MHz": 5.64, "highest_NQR_line_MHz": 1.16}, "Sc2": {"Vzz_1e21_V_per_m2": -0.93, "asymmetry": 0.39, "Vzz_axis": "along b", "isotope": "45Sc", "quadrupole_coupling_size_MHz": 4.96, "highest_NQR_line_MHz": 1.05}, "Co": {"Vzz_1e21_V_per_m2": 3.37, "asymmetry": 0.99, "isotope": "59Co", "quadrupole_coupling_size_MHz": 34.2, "highest_NQR_line_MHz": 6.56}, "Ni": {"Vzz_1e21_V_per_m2": 2.22, "asymmetry": 0.16, "isotope": "61Ni", "quadrupole_coupling_size_MHz": 8.7, "highest_NQR_line_MHz": 4.37}}}, "ground_state": {"method": "r²SCAN", "program": "our DFT code", "energy_above_hull_meV_per_atom": 140, "magnetic_order": "antiferromagnetic"}, "notes_on_the_results": {"notes": ["At Co and Ni, a coarser mesh of k-points may change the gradient by up to a quarter, or by 0.04 × 10²¹ V/m² where it is small.", "Where the asymmetry is near 1, Vzz's sign and axis say little.", "The remaining notes are on the crystal's structure and ground state.", "The crystal lies 140 meV per atom above another structure of this formula, one from Alexandria in space group P4/mmm."]}, "run_times": {"this_property": ["Our DFT code, r²SCAN single point with electric field gradients, 2 runs (8 atoms, spin-polarised): 2.7 min (1,400 k-points) and 7.1 min (2,880 k-points) on 16 vCPUs (Intel Xeon)."]}}